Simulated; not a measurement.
{"material": "In₀.₃₁₂₅Ga₀.₆₈₇₅Sb/Hg₀.₀₆₂₅Mg₀.₉₃₇₅Se on InAs(110)", "family": "junctions between semiconductors of different families", "design": {"substrate": "InAs", "face": "110", "first": "In0.3125Ga0.6875Sb", "second": "Hg0.0625Mg0.9375Se"}, "junction": "In₀.₃₁₂₅Ga₀.₆₈₇₅Sb/Hg₀.₀₆₂₅Mg₀.₉₃₇₅Se on InAs(110)", "substrate": "InAs", "face": "110", "method": "VASP. Each layer is strained to the substrate's lattice and relaxed in r²SCAN+rVV10. Its band edges are HSE06's, plus the shift that spin–orbit coupling gives the valence edge in r²SCAN. A superlattice of the two, relaxed in r²SCAN, lines them up. An alloy's conduction edge is the centre of its lowest unfolded valley. Its valence edge comes from the centre of its cell's three top levels, split again by the standard three-band formula, with its parents' calculated splitting under this strain and the cell's own strength of spin–orbit coupling.", "check_against_measurements": {"summary": "Against 14 measured junctions between families, the barrier for holes missed by 0.38 eV on average and by up to 0.75. Ten have germanium or its tin alloy as one side, six of them from one laboratory, and all ten steps came out too large in size. Only two join a III–V to a II–VI, and both came out about 0.2 eV too small. The other two, with silicon and copper chloride, came out 0.6 eV too small, and silicon-rich layers were left out of these rules after that was seen. Ten were measured on (001), where the offset depends on the interface's make-up, and all were calculated on (110). Barriers for electrons missed by 0.34 on average, their changes were no better than predicting none, and the gaps weren't scored.", "properties": {"barrier for holes": {"bar": "missed, with values 0.38 eV off on average against a bar of 0.34, though its error in a change is 0.17 where predicting no change has 0.49", "least_change_taken_as_resolved": "0.65 eV"}}, "failed": {"barrier for electrons": "an error in a change of 0.34 eV, against a bar of 0.17 and 0.33 for predicting no change"}}, "limits": "The atoms are at rest and the interfaces abrupt. Each layer is taken as coherent and uniform, whether or not it could be grown so. This method's gaps are mostly too small, by up to about 0.3 eV in cubic III–V compounds, 0.5 in cubic II–VI ones and 0.9 in ZnO, so it can close a narrow gap that is really open. Real interfaces between families mix and dope each other, which is left out. Against the centre of the top levels in cells of 256 atoms, in r²SCAN without spin–orbit coupling, an alloy's valence edge was mostly within 0.04 eV, but up to 0.12 too low in alloys of very unlike anions, whose highest, partly localised level lay up to 0.18 above it. The small cell also mixes the valleys, so the conduction edge can lie 0.3 eV above the cell's lowest level, and is then uncertain by about 0.1.", "definition": "A barrier is the step in energy that a carrier meets in passing from the first layer into the second, as the mean of the superlattice's two interfaces. For electrons it is the second layer's conduction edge less the first's, and for holes the first layer's valence edge less the second's.", "barriers_eV": {"HSE06": {"electrons": -0.023, "holes": 2.241}, "HSE06 with spin–orbit coupling": {"electrons": -0.023, "holes": 2.341}}, "alignment_as_calculated": "of type II, with electrons in the second layer and holes in the first, whose edges lie 0.39 eV apart (within the method's error of touching), though its smaller barrier is near enough to zero for the method's error to change the type", "first_layer": {"material": "In0.3125Ga0.6875Sb", "cell": "one special quasirandom structure of 32 atoms", "unstrained_a_by_Vegards_law_A": 6.24, "mean_strain_in_plane_percent": -2.47, "strain_along_growth_axis_percent": 1.71, "mean_tensile_stress_in_plane_GPa": -2.8, "mean_bond_lengths_A": {"Ga–Sb": 2.635, "In–Sb": 2.765}, "band_gap_eV": {"HSE06": 0.573, "HSE06 with spin–orbit coupling": 0.415}, "HSE06_valleys_above_conduction_edge_eV": {"Γ": [0.0], "L": [0.52, 0.53, 0.08, 0.08], "X": [0.86, 0.86, 0.38], "Δ": [0.77, 0.77, 0.4]}, "splitting_of_top_two_valence_bands_from_its_parents_under_this_strain_eV": 0.171, "small_cells_own_highest_level_above_the_valence_edge_eV": 0.003, "structure_before_relaxing": {"cell_A": [[8.607, 0.0, 0.0], [0.0, 12.172, 0.0], [0.0, 0.0, 8.958]], "symbols": ["In", "Sb", "Ga", "Sb", "In", "Sb", "In", "Sb", "Ga", "Sb", "In", "Sb", "Ga", "Sb", "Ga", "Sb", "In", "Sb", "Ga", "Sb", "Ga", "Sb", "Ga", "Sb", "Ga", "Sb", "Ga", "Sb", "Ga", "Sb", "Ga", "Sb"], "positions_A": [[0.0, 0.0, 1.12], [0.0, 1.522, 3.359], [2.152, 3.043, 3.359], [2.152, 4.564, 1.12], [0.0, 0.0, 5.599], [0.0, 1.522, 7.838], [2.152, 3.043, 7.838], [2.152, 4.564, 5.599], [0.0, 6.086, 1.12], [0.0, 7.608, 3.359], [2.152, 9.129, 3.359], [2.152, 10.65, 1.12], [0.0, 6.086, 5.599], [0.0, 7.608, 7.838], [2.152, 9.129, 7.838], [2.152, 10.65, 5.599], [4.303, 0.0, 1.12], [4.303, 1.522, 3.359], [6.455, 3.043, 3.359], [6.455, 4.564, 1.12], [4.303, 0.0, 5.599], [4.303, 1.522, 7.838], [6.455, 3.043, 7.838], [6.455, 4.564, 5.599], [4.303, 6.086, 1.12], [4.303, 7.608, 3.359], [6.455, 9.129, 3.359], [6.455, 10.65, 1.12], [4.303, 6.086, 5.599], [4.303, 7.608, 7.838], [6.455, 9.129, 7.838], [6.455, 10.65, 5.599]]}, "structure_after_relaxing": {"cell_A": [[8.607, 0.0, 0.0], [0.0, 12.172, 0.0], [0.0, 0.0, 8.976]], "symbols": ["In", "Sb", "Ga", "Sb", "In", "Sb", "In", "Sb", "Ga", "Sb", "In", "Sb", "Ga", "Sb", "Ga", "Sb", "In", "Sb", "Ga", "Sb", "Ga", "Sb", "Ga", "Sb", "Ga", "Sb", "Ga", "Sb", "Ga", "Sb", "Ga", "Sb"], "positions_A": [[-0.042, 0.024, 1.131], [0.004, 1.668, 3.368], [2.177, 3.136, 3.387], [2.163, 4.647, 1.216], [-0.031, 0.026, 5.605], [-0.1, 1.611, 7.857], [2.178, 3.149, 7.842], [2.151, 4.673, 5.522], [-0.038, 6.099, 1.121], [-0.097, 7.513, 3.375], [2.162, 9.101, 3.383], [2.152, 10.548, 1.017], [-0.035, 6.109, 5.607], [-0.0, 7.558, 7.837], [2.169, 9.066, 7.829], [2.242, 10.635, 5.707], [4.342, 0.033, 1.128], [4.305, 1.576, 3.461], [6.434, 3.13, 3.384], [6.434, 4.544, 1.111], [4.351, 0.008, 5.608], [4.404, 1.518, 7.759], [6.429, 3.139, 7.838], [6.454, 4.57, 5.622], [4.333, 6.105, 1.122], [4.394, 7.489, 3.366], [6.436, 9.073, 3.383], [6.45, 10.436, 1.132], [4.337, 6.106, 5.608], [4.304, 7.534, 7.851], [6.44, 9.063, 7.835], [6.38, 10.522, 5.596]]}}, "second_layer": {"material": "Hg0.0625Mg0.9375Se", "cell": "one special quasirandom structure of 32 atoms", "unstrained_a_by_Vegards_law_A": 5.948, "mean_strain_in_plane_percent": 2.32, "strain_along_growth_axis_percent": -1.94, "mean_tensile_stress_in_plane_GPa": 1.9, "mean_bond_lengths_A": {"Hg–Se": 2.691, "Mg–Se": 2.594}, "band_gap_eV": {"HSE06": 2.791, "HSE06 with spin–orbit coupling": 2.733}, "HSE06_valleys_above_conduction_edge_eV": {"Γ": [0.0], "X": [1.2, 1.2, 1.21], "Δ": [1.38, 1.37, 1.37], "L": [1.74, 1.74, 1.92, 1.92]}, "splitting_of_top_two_valence_bands_from_its_parents_under_this_strain_eV": 0.184, "small_cells_own_highest_level_above_the_valence_edge_eV": 0.024, "structure_before_relaxing": {"cell_A": [[8.607, 0.0, 0.0], [0.0, 12.172, 0.0], [0.0, 0.0, 8.297]], "symbols": ["Hg", "Se", "Mg", "Se", "Mg", "Se", "Mg", "Se", "Mg", "Se", "Mg", "Se", "Mg", "Se", "Mg", "Se", "Mg", "Se", "Mg", "Se", "Mg", "Se", "Mg", "Se", "Mg", "Se", "Mg", "Se", "Mg", "Se", "Mg", "Se"], "positions_A": [[0.0, 0.0, 1.037], [0.0, 1.522, 3.111], [2.152, 3.043, 3.111], [2.152, 4.564, 1.037], [0.0, 0.0, 5.185], [0.0, 1.522, 7.26], [2.152, 3.043, 7.26], [2.152, 4.564, 5.185], [0.0, 6.086, 1.037], [0.0, 7.608, 3.111], [2.152, 9.129, 3.111], [2.152, 10.65, 1.037], [0.0, 6.086, 5.185], [0.0, 7.608, 7.26], [2.152, 9.129, 7.26], [2.152, 10.65, 5.185], [4.303, 0.0, 1.037], [4.303, 1.522, 3.111], [6.455, 3.043, 3.111], [6.455, 4.564, 1.037], [4.303, 0.0, 5.185], [4.303, 1.522, 7.26], [6.455, 3.043, 7.26], [6.455, 4.564, 5.185], [4.303, 6.086, 1.037], [4.303, 7.608, 3.111], [6.455, 9.129, 3.111], [6.455, 10.65, 1.037], [4.303, 6.086, 5.185], [4.303, 7.608, 7.26], [6.455, 9.129, 7.26], [6.455, 10.65, 5.185]]}, "structure_after_relaxing": {"cell_A": [[8.607, 0.0, 0.0], [0.0, 12.172, 0.0], [0.0, 0.0, 8.249]], "symbols": ["Hg", "Se", "Mg", "Se", "Mg", "Se", "Mg", "Se", "Mg", "Se", "Mg", "Se", "Mg", "Se", "Mg", "Se", "Mg", "Se", "Mg", "Se", "Mg", "Se", "Mg", "Se", "Mg", "Se", "Mg", "Se", "Mg", "Se", "Mg", "Se"], "positions_A": [[-0.0, -0.028, 1.031], [-0.002, 1.599, 3.168], [2.174, 3.027, 3.094], [2.155, 4.589, 1.031], [0.0, -0.048, 5.155], [0.002, 1.599, 7.143], [2.178, 3.027, 7.217], [2.158, 4.596, 5.155], [-0.0, 6.073, 1.031], [0.003, 7.633, 3.094], [2.163, 9.094, 3.105], [2.223, 10.617, 1.031], [-0.0, 6.072, 5.155], [-0.003, 7.632, 7.217], [2.154, 9.094, 7.206], [2.158, 10.67, 5.155], [4.303, -0.007, 1.032], [4.302, 1.538, 3.094], [6.429, 3.027, 3.094], [6.452, 4.589, 1.031], [4.303, -0.014, 5.156], [4.305, 1.539, 7.218], [6.433, 3.027, 7.216], [6.449, 4.596, 5.155], [4.303, 6.074, 1.03], [4.307, 7.622, 3.096], [6.453, 9.095, 3.106], [6.383, 10.618, 1.032], [4.303, 6.073, 5.154], [4.3, 7.622, 7.213], [6.444, 9.094, 7.207], [6.449, 10.67, 5.156]]}}, "superlattice_before_relaxing": {"cell_A": [[8.607, 0.0, 0.0], [0.0, 12.172, 0.0], [0.0, 0.0, 34.449]], "symbols": ["In", "Sb", "Ga", "Sb", "In", "Sb", "In", "Sb", "Ga", "Sb", "In", "Sb", "Ga", "Sb", "Ga", "Sb", "In", "Sb", "Ga", "Sb", "Ga", "Sb", "Ga", "Sb", "Ga", "Sb", "Ga", "Sb", "Ga", "Sb", "Ga", "Sb", "In", "Sb", "Ga", "Sb", "In", "Sb", "In", "Sb", "Ga", "Sb", "In", "Sb", "Ga", "Sb", "Ga", "Sb", "In", "Sb", "Ga", "Sb", "Ga", "Sb", "Ga", "Sb", "Ga", "Sb", "Ga", "Sb", "Ga", "Sb", "Ga", "Sb", "Hg", "Se", "Mg", "Se", "Mg", "Se", "Mg", "Se", "Mg", "Se", "Mg", "Se", "Mg", "Se", "Mg", "Se", "Mg", "Se", "Mg", "Se", "Mg", "Se", "Mg", "Se", "Mg", "Se", "Mg", "Se", "Mg", "Se", "Mg", "Se", "Hg", "Se", "Mg", "Se", "Mg", "Se", "Mg", "Se", "Mg", "Se", "Mg", "Se", "Mg", "Se", "Mg", "Se", "Mg", "Se", "Mg", "Se", "Mg", "Se", "Mg", "Se", "Mg", "Se", "Mg", "Se", "Mg", "Se", "Mg", "Se"], "positions_A": [[8.565, 0.024, 1.131], [0.004, 1.668, 3.368], [2.177, 3.136, 3.387], [2.163, 4.647, 1.216], [8.576, 0.026, 5.605], [8.507, 1.611, 7.857], [2.178, 3.149, 7.842], [2.151, 4.673, 5.522], [8.569, 6.099, 1.121], [8.51, 7.513, 3.375], [2.162, 9.101, 3.383], [2.152, 10.548, 1.017], [8.572, 6.109, 5.607], [8.607, 7.558, 7.837], [2.169, 9.066, 7.829], [2.242, 10.635, 5.707], [4.342, 0.033, 1.128], [4.305, 1.576, 3.461], [6.434, 3.13, 3.384], [6.434, 4.544, 1.111], [4.351, 0.008, 5.608], [4.404, 1.518, 7.759], [6.429, 3.139, 7.838], [6.454, 4.57, 5.622], [4.333, 6.105, 1.122], [4.394, 7.489, 3.366], [6.436, 9.073, 3.383], [6.45, 10.436, 1.132], [4.337, 6.106, 5.608], [4.304, 7.534, 7.851], [6.44, 9.063, 7.835], [6.38, 10.522, 5.596], [8.565, 0.024, 10.107], [0.004, 1.668, 12.343], [2.177, 3.136, 12.362], [2.163, 4.647, 10.192], [8.576, 0.026, 14.581], [8.507, 1.611, 16.833], [2.178, 3.149, 16.818], [2.151, 4.673, 14.497], [8.569, 6.099, 10.097], [8.51, 7.513, 12.351], [2.162, 9.101, 12.359], [2.152, 10.548, 9.993], [8.572, 6.109, 14.583], [8.607, 7.558, 16.813], [2.169, 9.066, 16.805], [2.242, 10.635, 14.682], [4.342, 0.033, 10.103], [4.305, 1.576, 12.437], [6.434, 3.13, 12.36], [6.434, 4.544, 10.087], [4.351, 0.008, 14.584], [4.404, 1.518, 16.734], [6.429, 3.139, 16.814], [6.454, 4.57, 14.597], [4.333, 6.105, 10.097], [4.394, 7.489, 12.342], [6.436, 9.073, 12.359], [6.45, 10.436, 10.108], [4.337, 6.106, 14.584], [4.304, 7.534, 16.826], [6.44, 9.063, 16.81], [6.38, 10.522, 14.572], [8.607, 12.144, 18.982], [8.605, 1.599, 21.119], [2.174, 3.027, 21.046], [2.155, 4.589, 18.982], [0.0, 12.124, 23.107], [0.002, 1.599, 25.094], [2.178, 3.027, 25.168], [2.158, 4.596, 23.107], [8.607, 6.073, 18.982], [0.003, 7.633, 21.045], [2.163, 9.094, 21.056], [2.223, 10.617, 18.982], [8.607, 6.072, 23.106], [8.603, 7.632, 25.168], [2.154, 9.094, 25.157], [2.158, 10.67, 23.107], [4.303, 12.165, 18.983], [4.302, 1.538, 21.045], [6.429, 3.027, 21.045], [6.452, 4.589, 18.982], [4.303, 12.158, 23.107], [4.305, 1.539, 25.169], [6.433, 3.027, 25.168], [6.449, 4.596, 23.106], [4.303, 6.074, 18.981], [4.307, 7.622, 21.047], [6.453, 9.095, 21.057], [6.383, 10.618, 18.983], [4.303, 6.073, 23.106], [4.3, 7.622, 25.165], [6.444, 9.094, 25.158], [6.449, 10.67, 23.108], [8.607, 12.144, 27.231], [8.605, 1.599, 29.368], [2.174, 3.027, 29.294], [2.155, 4.589, 27.231], [0.0, 12.124, 31.355], [0.002, 1.599, 33.343], [2.178, 3.027, 33.417], [2.158, 4.596, 31.355], [8.607, 6.073, 27.231], [0.003, 7.633, 29.294], [2.163, 9.094, 29.305], [2.223, 10.617, 27.231], [8.607, 6.072, 31.355], [8.603, 7.632, 33.417], [2.154, 9.094, 33.406], [2.158, 10.67, 31.355], [4.303, 12.165, 27.232], [4.302, 1.538, 29.294], [6.429, 3.027, 29.294], [6.452, 4.589, 27.231], [4.303, 12.158, 31.356], [4.305, 1.539, 33.418], [6.433, 3.027, 33.416], [6.449, 4.596, 31.355], [4.303, 6.074, 27.23], [4.307, 7.622, 29.296], [6.453, 9.095, 29.306], [6.383, 10.618, 27.232], [4.303, 6.073, 31.354], [4.3, 7.622, 33.413], [6.444, 9.094, 33.407], [6.449, 10.67, 31.356]]}, "superlattice_after_relaxing": {"cell_A": [[8.607, 0.0, 0.0], [0.0, 12.172, 0.0], [0.0, 0.0, 34.449]], "symbols": ["In", "Sb", "Ga", "Sb", "In", "Sb", "In", "Sb", "Ga", "Sb", "In", "Sb", "Ga", "Sb", "Ga", "Sb", "In", "Sb", "Ga", "Sb", "Ga", "Sb", "Ga", "Sb", "Ga", "Sb", "Ga", "Sb", "Ga", "Sb", "Ga", "Sb", "In", "Sb", "Ga", "Sb", "In", "Sb", "In", "Sb", "Ga", "Sb", "In", "Sb", "Ga", "Sb", "Ga", "Sb", "In", "Sb", "Ga", "Sb", "Ga", "Sb", "Ga", "Sb", "Ga", "Sb", "Ga", "Sb", "Ga", "Sb", "Ga", "Sb", "Hg", "Se", "Mg", "Se", "Mg", "Se", "Mg", "Se", "Mg", "Se", "Mg", "Se", "Mg", "Se", "Mg", "Se", "Mg", "Se", "Mg", "Se", "Mg", "Se", "Mg", "Se", "Mg", "Se", "Mg", "Se", "Mg", "Se", "Mg", "Se", "Hg", "Se", "Mg", "Se", "Mg", "Se", "Mg", "Se", "Mg", "Se", "Mg", "Se", "Mg", "Se", "Mg", "Se", "Mg", "Se", "Mg", "Se", "Mg", "Se", "Mg", "Se", "Mg", "Se", "Mg", "Se", "Mg", "Se", "Mg", "Se"], "positions_A": [[8.585, 0.151, 1.163], [0.003, 1.87, 3.346], [2.18, 3.344, 3.392], [2.161, 4.635, 1.102], [8.569, 0.188, 5.561], [8.498, 1.772, 7.827], [2.172, 3.307, 7.852], [2.147, 4.853, 5.54], [8.589, 6.112, 1.228], [8.521, 7.701, 3.363], [2.163, 9.323, 3.387], [2.146, 10.665, 0.969], [8.574, 6.303, 5.602], [8.608, 7.739, 7.842], [2.167, 9.248, 7.869], [2.241, 10.808, 5.74], [4.318, 0.142, 1.202], [4.303, 1.77, 3.478], [6.43, 3.333, 3.438], [6.444, 4.593, 1.118], [4.353, 0.175, 5.61], [4.408, 1.689, 7.765], [6.429, 3.317, 7.868], [6.451, 4.765, 5.663], [4.319, 6.125, 1.185], [4.378, 7.669, 3.333], [6.431, 9.269, 3.382], [6.454, 10.584, 1.12], [4.328, 6.296, 5.589], [4.299, 7.712, 7.844], [6.437, 9.237, 7.864], [6.375, 10.677, 5.62], [8.564, 0.198, 10.09], [0.004, 1.852, 12.326], [2.174, 3.324, 12.388], [2.16, 4.815, 10.202], [8.572, 0.213, 14.56], [8.524, 1.746, 16.86], [2.248, 3.21, 16.789], [2.154, 4.851, 14.537], [8.572, 6.274, 10.089], [8.51, 7.673, 12.346], [2.157, 9.275, 12.424], [2.152, 10.717, 10.043], [8.568, 6.306, 14.593], [8.61, 7.715, 16.811], [2.183, 9.198, 16.787], [2.253, 10.849, 14.729], [4.34, 0.209, 10.116], [4.303, 1.769, 12.44], [6.435, 3.314, 12.391], [6.434, 4.725, 10.114], [4.352, 0.243, 14.602], [4.418, 1.514, 16.898], [6.385, 3.208, 16.819], [6.453, 4.734, 14.646], [4.327, 6.279, 10.081], [4.39, 7.658, 12.326], [6.437, 9.24, 12.382], [6.449, 10.61, 10.133], [4.342, 6.3, 14.572], [4.301, 7.646, 16.827], [6.425, 9.179, 16.743], [6.363, 10.726, 14.575], [8.596, 12.108, 18.847], [8.607, 1.439, 21.164], [2.153, 2.845, 21.086], [2.161, 4.546, 19.12], [0.0, 11.976, 23.12], [0.001, 1.448, 25.105], [2.166, 2.88, 25.164], [2.163, 4.444, 23.118], [8.595, 5.961, 19.021], [-0.006, 7.473, 21.101], [2.14, 8.922, 21.04], [2.186, 10.455, 18.958], [8.606, 5.89, 23.134], [8.606, 7.466, 25.18], [2.155, 8.928, 25.12], [2.153, 10.513, 23.079], [4.319, 11.928, 19.063], [4.303, 1.376, 21.074], [6.454, 2.841, 21.032], [6.439, 4.484, 18.987], [4.304, 11.987, 23.125], [4.306, 1.394, 25.168], [6.443, 2.882, 25.135], [6.445, 4.438, 23.072], [4.311, 5.968, 19.074], [4.309, 7.501, 21.124], [6.466, 8.929, 21.038], [6.417, 10.424, 18.93], [4.305, 5.905, 23.14], [4.306, 7.463, 25.186], [6.454, 8.933, 25.128], [6.454, 10.515, 23.082], [8.607, 11.979, 27.226], [8.607, 1.435, 29.366], [2.168, 2.864, 29.258], [2.155, 4.438, 27.219], [0.001, 11.939, 31.332], [-0.009, 1.478, 33.272], [2.15, 2.908, 33.329], [2.155, 4.457, 31.283], [8.607, 5.906, 27.241], [0.001, 7.466, 29.31], [2.156, 8.921, 29.25], [2.23, 10.453, 27.19], [8.608, 5.884, 31.36], [8.603, 7.41, 33.467], [2.145, 8.872, 33.311], [2.154, 10.484, 31.289], [4.307, 12.007, 27.218], [4.305, 1.374, 29.286], [6.441, 2.866, 29.247], [6.454, 4.433, 27.2], [4.304, 11.953, 31.333], [4.311, 1.476, 33.297], [6.455, 2.911, 33.312], [6.452, 4.462, 31.272], [4.306, 5.908, 27.245], [4.305, 7.457, 29.316], [6.453, 8.924, 29.278], [6.381, 10.449, 27.208], [4.303, 5.886, 31.364], [4.308, 7.434, 33.449], [6.462, 8.887, 33.364], [6.455, 10.485, 31.33]]}, "run_times": ["r²SCAN+rVV10 relaxation of a strained layer in VASP, 2 runs (32 atoms): 2,627 to 3,366 s each on 16 vCPUs (AMD EPYC).", "r²SCAN and HSE06 levels of a strained layer in VASP, 2 runs (32 atoms): 921 to 3,318 s each on 16 vCPUs (AMD EPYC, Intel Xeon).", "r²SCAN levels of a strained layer, without and with spin–orbit coupling, in VASP, 2 runs (32 atoms): 861 to 2,371 s each on 16 vCPUs (AMD EPYC).", "r²SCAN relaxation of the superlattice in VASP (128 atoms): 3,524 s on 60 vCPUs (AMD EPYC)."]}